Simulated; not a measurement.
{"formula": "CsRb2ScCl6", "space_group": "P2_1/c", "property": "relaxed structure and formation energy", "method": {"name": "r²SCAN+rVV10", "program": "dft"}, "notes": ["A learned potential took the relaxation's first steps, and DFT finished it. No distortion of lower symmetry was looked for, except any that an order of spins or orbitals brings, so the crystal may be unstable against one.", "The hull is built from a list of measured and predicted phases of these elements, in the same method. Most of those were relaxed by a learned potential and then loosely by DFT, which in a few left the potential's cell as it was.", "In our tests the cohesive energies of 22 transition metals missed by 0.4 eV per atom on average, and a compound carries its elements' errors in proportion.", "A label such as Cl1 counts that element's sites, in the structure's order.", "The formation energy is relative to bcc Cs, bcc Rb, hcp Sc (ferromagnetic in r²SCAN+rVV10, unlike the real metal; the moments lower that metal by about 40 meV per Sc atom) and Cl₂ molecules.", "The gap of a halide in r²SCAN+rVV10 is typically 25 to 35% too narrow, by our tests."], "values": {"formation_energy_eV_per_atom": -2.427, "energy_above_hull_meV_per_atom": 42, "cohesive_energy_eV_per_atom": 3.88, "band_gap_eV": 4.5, "gap_is_direct": false, "least_direct_gap_eV": 4.59, "density_g_per_cm3": 2.86, "volume_Å3_per_atom": 32.65, "magnetic_order": "none", "dimensions_of_bonding": 3, "is_polar": false, "nearest_neighbours_Å": {"Sc–Cl": 2.49, "Rb–Cl": 3.2, "Cs–Cl": 3.32}, "neighbours": {"Cs": "6 Cl (2 at 3.32, 2 at 3.34 and 2 at 3.49 Å) [CsCl₆ octahedron, angles 78 to 102°]", "Rb": "7 Cl at 3.20 to 3.55 Å [1 more Cl at 4.22 Å]", "Sc": "6 Cl (4 at 2.49 and 2 at 2.52 Å) [ScCl₆ octahedron]", "Cl1": "1 Sc at 2.49 Å, 2 Rb at 3.20 and 3.22 Å and 1 Cs at 3.34 Å", "Cl2": "1 Sc at 2.49 Å, 3 Rb (1 at 3.26, 1 at 3.54 and 1 at 3.55 Å) and 1 Cs at 3.32 Å", "Cl3": "1 Sc at 2.52 Å, 2 Rb at 3.30 and 3.37 Å and 1 Cs at 3.49 Å"}, "lowest_mixture_of_other_formulas": [{"formula": "Rb3ScCl6", "space_group": "P2_1/c", "share_of_atoms": 0.667, "formation_energy_eV_per_atom": -2.457, "structure_is_by_analogy": true}, {"formula": "Cs3ScCl6", "space_group": "C2/c", "share_of_atoms": 0.333, "formation_energy_eV_per_atom": -2.495, "structure_is_from": "the Materials Project"}], "energy_above_that_mixture_meV_per_atom": 42}, "structure": {"cell": {"a": 7.499, "b": 8.253, "c": 13.393, "beta": 128.03}, "sites": [["Cs", "2a", 0, 0, 0], ["Rb", "4e", 0.2752, 0.0767, 0.7414], ["Sc", "2d", 0.5, 0, 0.5], ["Cl", "4e", 0.1478, 0.0732, 0.2876], ["Cl", "4e", 0.2731, 0.6578, 0.045], ["Cl", "4e", 0.4512, 0.2493, 0.0884]], "relaxed_in": "r²SCAN+rVV10", "before_relaxation": {"source": "a calculated one from the Alexandria database", "space_group": "P2_1/c", "cell": {"a": 7.783, "b": 8.193, "c": 13.54, "beta": 124.79}, "sites": [["Cs", "2a", 0, 0, 0], ["Rb", "4e", 0.2753, 0.0694, 0.7478], ["Sc", "2d", 0.5, 0, 0.5], ["Cl", "4e", 0.1698, 0.0533, 0.2951], ["Cl", "4e", 0.2991, 0.6678, 0.0566], ["Cl", "4e", 0.4264, 0.2463, 0.0771]]}}, "notes_on_the_results": {"notes": ["Another structure of this formula, one from the Materials Project in space group Fm-3m, lies 83 meV per atom above the crystal.", "No moments survive from a start with parallel spins.", "The band gap is indirect, from the zone-boundary point k = (0.5, 0, −1) to Γ. The least direct gap lies at a point near k = (0.13, 0, 0.2). Here k is in the reciprocal axes of the conventional cell."], "on_the_method": {"known_error": "On compounds with a large volume per atom in our tests, it missed measured formation enthalpies by 0.06 eV per atom and volumes by 1.7% on average. Its competing phases and elements may have used any of our builds. Put on one zero, their energies agreed within 0.13 meV per atom in nine of ten, but about one magnetic run in fifty ended in another state."}}, "run_times": {"relaxation_and_ground_state": ["The learned potential PET-MAD, first guess at the structure, which DFT may not use (20 atoms): 18 s on 4 vCPUs (AMD EPYC).", "r²SCAN+rVV10 single point, 2 runs (20 atoms): 12 s (18 k-points, spin-polarised) and 15 s (60 k-points) on 16 vCPUs (Intel Xeon).", "r²SCAN+rVV10 relaxation, 2 runs (20 atoms, 18 k-points): 13 s (2 steps) and 15 s (6 steps) on 16 vCPUs (Intel Xeon).", "r²SCAN+rVV10 single point with band energies, 2 runs (20 atoms, 18 k-points): 22 s (bands at 69 k-points) and 22 s (bands at 45 k-points) on 16 vCPUs (Intel Xeon).", "Together these used 28 vCPU-minutes."]}}